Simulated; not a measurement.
{"material": "YScO₃/BiAl₀.₇₅Y₀.₂₅O₃ on SrTiO₃(001)", "family": "junctions of perovskite oxides", "design": {"substrate": "SrTiO3", "face": "001", "first": "YScO3", "second": "BiAl0.75Y0.25O3"}, "junction": "YScO₃/BiAl₀.₇₅Y₀.₂₅O₃ on SrTiO₃(001)", "structure": "perovskite", "substrate": "SrTiO₃", "face": "(001)", "method": {"program": "dft", "version": "0.2.0 for most permittivities and relaxations of superlattices", "settings": "PAW at 520 eV. Each layer is relaxed in r²SCAN as a strained bulk crystal. Its band edges are those of a dielectric-dependent hybrid, which is PBE0 with its share of exact exchange set once to the inverse of the layer's electronic permittivity in r²SCAN. r²SCAN adds the shifts from a finer k-mesh and from spin–orbit coupling. The potentials at the atoms of an r²SCAN superlattice line up the two layers, whose middles are held while the interfaces relax, and the barriers are the mean of its two interfaces'."}, "check_against_measurements": {"summary": "The barrier for holes was compared with five measured junctions (Schafranek et al., 2011; Treske et al., 2015; Baniecki et al., 2017; Kim et al., 2019; Hoffmann et al., 2026), which are too few for a verdict. Two of the five are photoemission values that their authors think 0.3 and 0.4 eV too small, and two more junctions were left out since laboratories disagree. Its mean error was 0.58 eV in a value, more than the measured values' mean size of 0.34 eV, and 0.43 eV in a change between two junctions, which beats predicting no change (0.73 eV) only through one of the five. Two barriers calculated as 1.1 eV were measured as 0.16 and 0.30 eV, and one calculated as −0.54 eV as 0.15 eV. HSE06, which hadn't been chosen beforehand, did better on the same five, with 0.37 eV in a value and 0.16 eV in a change. The barrier for electrons did worse than predicting no change, with a mean error of 1.2 eV on six junctions, whose values were derived from valence offsets and gaps, or from tunnelling fits that their authors call underestimates (Kim et al., 2017 and 2019; Cho et al., 2021). Alloys and the gaps are unchecked.", "properties": {"barrier for holes": {"bar": "missed, with too few cases, an error in a change of 0.43 eV, against a bar of 0.35 and 0.73 for predicting no change, and an error in a value of 0.58 eV, against a bar of 0.17", "least_change_taken_as_resolved": "0.75 eV"}}, "failed": {"barrier for electrons": "an error in a change of 0.83 eV, against a bar of 0.13 and 0.27 for predicting no change"}}, "warnings": "An alloy is one small ordered cell, the interfaces are undoped, and the atoms don't vibrate. Whether a layer could be grown, or would relax its strain, separate or take another structure, is untested. Each bulk layer keeps a centre of inversion, so a ferroelectric is calculated unpolarised. The superlattice's free planes can polarise. In five junctions with a titanate, barring their moves in the plane changed the r²SCAN line-up by up to 0.05 eV. Relaxed in the DFT code's r²SCAN, eleven alloys' lattice constants lay from 0.1% below to 0.8% above the interpolated ones, so an alloy's strains can be out by that much. Two B cations in equal amounts are in rock-salt order, whose gap may be far from a random alloy's. The layers share an AO plane at one interface and a BO₂ plane at the other, and the barriers are the mean of the two. Those planes leave no charge even where the cations' valences differ, so any electron gas is left out.", "definitions": "The barrier for electrons is the second layer's conduction edge less the first's, and that for holes is the first's valence edge less the second's. Of the four methods, the last is the result, and the only one that the check against measurements speaks of. The substrate only sets the lattice in the plane. Strain is positive under tension, against a lattice that in an alloy is interpolated linearly between calculated ones.", "barriers_from_the_first_layer_into_the_second_eV": {"r²SCAN": {"electrons": -1.596, "holes": -0.524}, "HSE06": {"electrons": -2.081, "holes": -0.674}, "dielectric-dependent hybrid": {"electrons": -2.201, "holes": -0.953}, "that hybrid with spin–orbit coupling": {"electrons": -2.721, "holes": -0.907}}, "calculated_alignment": "straddling (type I)", "layers": [{"material": "YScO₃", "is_an_ordered_model_of_an_alloy": false, "strains_along_the_cell_vectors_in_the_plane_percent": [-0.9, -0.9], "principal_strains_in_the_plane_percent": [-0.9, -0.9], "strain_along_the_growth_percent": 1.2, "mean_bonds_A": {"Sc–O": 2.094}, "mean_B_O_B_angles_degrees": {"in the plane": 141.0, "across the plane": 137.8}, "electronic_permittivity_r2scan": 4.34, "share_of_exact_exchange": 0.23, "orbitals_of_the_edges_r2scan": {"valence": {"O 2p": 0.965, "Y 4p": 0.006, "Y 4d": 0.026}, "conduction": {"O 2p": 0.058, "Sc 3d": 0.841, "Y 4d": 0.101}}, "gap_eV": {"r²SCAN": 5.015, "HSE06": 6.294, "dielectric-dependent hybrid": 6.843, "that hybrid with spin–orbit coupling": 6.835}, "structure_before_relaxing_A": {"symbols": ["O", "O", "O", "O", "O", "O", "O", "O", "O", "O", "O", "O", "Sc", "Sc", "Sc", "Sc", "Y", "Y", "Y", "Y"], "cell": [[5.524, 0.0, 0.0], [0.0, 5.524, 0.0], [0.0, 0.0, 7.925734]], "positions": [[1.2429, 1.5191, -0.198139], [4.0049, 1.2429, 0.198139], [1.5191, 4.2811, -0.198139], [4.2811, 4.0049, 0.198139], [0.276206, 0.0, 1.981434], [2.485794, 2.762, 1.981434], [1.2429, 1.5191, 4.161006], [4.0049, 1.2429, 3.764728], [1.5191, 4.2811, 4.161006], [4.2811, 4.0049, 3.764728], [-0.276206, 0.0, 5.944301], [3.038206, 2.762, 5.944301], [0.0, 0.0, 0.0], [2.762, 2.762, 0.0], [0.0, 0.0, 3.962867], [2.762, 2.762, 3.962867], [2.762, 0.0, 1.981434], [0.0, 2.762, 1.981434], [2.762, 0.0, 5.944301], [0.0, 2.762, 5.944301]]}, "structure_after_relaxing_A": {"symbols": ["O", "O", "O", "O", "O", "O", "O", "O", "O", "O", "O", "O", "Sc", "Sc", "Sc", "Sc", "Y", "Y", "Y", "Y"], "cell": [[5.524, 0.0, 0.0], [0.0, 5.524, 0.0], [0.0, 0.0, 7.977825]], "positions": [[1.083969, 1.679674, 7.428888], [3.845969, 1.082326, 0.548937], [1.678031, 4.441674, 7.428888], [4.440031, 3.844326, 0.548937], [0.709903, 0.29932, 1.994456], [2.052097, 3.06132, 1.994456], [1.083969, 1.679674, 4.537849], [3.845969, 1.082326, 3.439976], [1.678031, 4.441674, 4.537849], [4.440031, 3.844326, 3.439976], [4.814097, -0.29932, 5.983369], [3.471903, 2.46268, 5.983369], [-0.0, 0.0, 0.0], [2.762, 2.762, 0.0], [0.0, -0.0, 3.988913], [2.762, 2.762, 3.988913], [2.865009, -0.308366, 1.994456], [-0.103009, 2.453634, 1.994456], [2.658991, 0.308366, 5.983369], [0.103009, 3.070366, 5.983369]]}}, {"material": "BiAl₀.₇₅Y₀.₂₅O₃", "is_an_ordered_model_of_an_alloy": true, "strains_along_the_cell_vectors_in_the_plane_percent": [0.35, 0.35], "principal_strains_in_the_plane_percent": [0.35, 0.35], "strain_along_the_growth_percent": 0.91, "mean_bonds_A": {"Al–O": 1.952, "Y–O": 2.209}, "mean_B_O_B_angles_degrees": {"in the plane": 152.1, "across the plane": 153.4}, "electronic_permittivity_r2scan": 5.79, "share_of_exact_exchange": 0.173, "orbitals_of_the_edges_r2scan": {"valence": {"O 2s": 0.007, "O 2p": 0.844, "Bi 6s": 0.124, "Bi 6p": 0.014}, "conduction": {"O 2s": 0.118, "O 2p": 0.166, "Y 5s": 0.011, "Y 4d": 0.047, "Bi 6p": 0.648}}, "gap_eV": {"r²SCAN": 2.894, "HSE06": 3.539, "dielectric-dependent hybrid": 3.689, "that hybrid with spin–orbit coupling": 3.207}, "structure_before_relaxing_A": {"symbols": ["O", "O", "O", "O", "O", "O", "O", "O", "O", "O", "O", "O", "Al", "Al", "Al", "Y", "Bi", "Bi", "Bi", "Bi"], "cell": [[5.524, 0.0, 0.0], [0.0, 5.524, 0.0], [0.0, 0.0, 7.768923]], "positions": [[1.2429, 1.5191, -0.194229], [4.0049, 1.2429, 0.194229], [1.5191, 4.2811, -0.194229], [4.2811, 4.0049, 0.194229], [0.276191, 0.0, 1.942231], [2.485809, 2.762, 1.942231], [1.2429, 1.5191, 4.078691], [4.0049, 1.2429, 3.690232], [1.5191, 4.2811, 4.078691], [4.2811, 4.0049, 3.690232], [-0.276191, 0.0, 5.826692], [3.038191, 2.762, 5.826692], [0.0, 0.0, 0.0], [2.762, 2.762, 0.0], [0.0, 0.0, 3.884461], [2.762, 2.762, 3.884461], [2.762, 0.0, 1.942231], [0.0, 2.762, 1.942231], [2.762, 0.0, 5.826692], [0.0, 2.762, 5.826692]]}, "structure_after_relaxing_A": {"symbols": ["O", "O", "O", "O", "O", "O", "O", "O", "O", "O", "O", "O", "Al", "Al", "Al", "Y", "Bi", "Bi", "Bi", "Bi"], "cell": [[5.524, 0.0, 0.0], [0.0, 5.524, 0.0], [0.058269, 0.075147, 7.855582]], "positions": [[1.325738, 1.527639, 7.498863], [3.978165, 1.214658, 0.319779], [1.604104, 4.384489, 7.535803], [4.256531, 4.071508, 0.356719], [0.450658, 0.160767, 1.886323], [2.309673, 2.781641, 1.77664], [0.913547, 1.659428, 4.108841], [4.009087, 1.001289, 3.47726], [1.573182, 4.597858, 4.378321], [4.668721, 3.939719, 3.746741], [5.131611, -0.08562, 5.969259], [3.272595, 2.817506, 6.078942], [0.0, 0.0, -0.0], [2.762, 2.762, 0.0], [0.029134, 0.037573, 3.927791], [2.791134, 2.799573, 3.927791], [2.913504, -0.105133, 1.784009], [0.066685, 2.42072, 1.992002], [2.668765, 0.18028, 6.071573], [-0.008416, 3.178427, 5.86358]]}}], "superlattice": {"thicknesses_A": {"BiAl₀.₇₅Y₀.₂₅O₃": 21.6, "YScO₃": 25.9}, "atoms_held": [1, 3, 6, 8, 11, 14, 17, 20, 23, 26, 29, 31, 34, 36, 39, 42, 45, 48, 51, 53, 56, 59, 63, 66, 70, 73, 76, 79, 82, 85, 89, 92, 95, 98, 102, 105, 108, 111, 115, 118], "structure_before_relaxing_A": {"symbols": ["O", "O", "O", "O", "O", "O", "O", "O", "O", "O", "O", "O", "O", "O", "O", "O", "O", "O", "O", "O", "O", "O", "O", "O", "O", "O", "O", "O", "O", "O", "O", "O", "O", "Al", "Al", "Al", "Al", "Al", "Al", "Al", "Al", "Y", "Y", "Y", "Bi", "Bi", "Bi", "Bi", "Bi", "Bi", "Bi", "Bi", "Bi", "Bi", "Bi", "O", "O", "O", "O", "O", "O", "O", "O", "O", "O", "O", "O", "O", "O", "O", "O", "O", "O", "O", "O", "O", "O", "O", "O", "O", "O", "O", "O", "O", "O", "O", "O", "O", "O", "O", "O", "O", "O", "O", "Sc", "Sc", "Sc", "Sc", "Sc", "Sc", "Sc", "Sc", "Sc", "Sc", "Sc", "Sc", "Sc", "Y", "Y", "Y", "Y", "Y", "Y", "Y", "Y", "Y", "Y", "Y", "Y", "Y"], "cell": [[5.524, 0.0, 0.0], [0.0, 5.524, 0.0], [0.16024, 0.206654, 47.530782]], "positions": [[1.427709, 1.659146, 47.174063], [1.325738, 1.527639, 7.498863], [1.384007, 1.602786, 15.354445], [4.036434, 1.289805, 8.175361], [4.094703, 1.364952, 16.030943], [1.706075, 4.515996, 47.211003], [1.604104, 4.384489, 7.535803], [1.662373, 4.459636, 15.391385], [4.3148, 4.146655, 8.212301], [4.373069, 4.221802, 16.067883], [0.450658, 0.160767, 1.886323], [0.508927, 0.235914, 9.741905], [0.567196, 0.311061, 17.597487], [2.309673, 2.781641, 1.77664], [2.367942, 2.856788, 9.632222], [2.426211, 2.931935, 17.487804], [0.913547, 1.659428, 4.108841], [0.971816, 1.734575, 11.964423], [1.030085, 1.809722, 19.820005], [4.009087, 1.001289, 3.47726], [4.067356, 1.076436, 11.332842], [4.125625, 1.151583, 19.188424], [1.573182, 4.597858, 4.378321], [1.631451, 4.673005, 12.233903], [1.68972, 4.748152, 20.089485], [4.668721, 3.939719, 3.746741], [4.72699, 4.014866, 11.602323], [4.785259, 4.090013, 19.457905], [5.131611, 5.43838, 5.969259], [5.18988, 5.513527, 13.824841], [3.272595, 2.817506, 6.078942], [3.330864, 2.892653, 13.934524], [3.389133, 2.9678, 21.790106], [0.0, 0.0, 0.0], [0.058269, 0.075147, 7.855582], [0.116538, 0.150294, 15.711164], [2.820269, 2.837147, 7.855582], [2.878538, 2.912294, 15.711164], [0.029134, 0.037573, 3.927791], [0.087403, 0.11272, 11.783373], [0.145672, 0.187867, 19.638955], [2.791134, 2.799573, 3.927791], [2.849403, 2.87472, 11.783373], [2.907672, 2.949867, 19.638955], [2.913504, 5.418867, 1.784009], [2.971773, 5.494014, 9.639591], [3.030042, 5.569161, 17.495173], [0.066685, 2.42072, 1.992002], [0.124954, 2.495867, 9.847584], [0.183223, 2.571014, 17.703166], [2.668765, 0.18028, 6.071573], [2.727034, 0.255427, 13.927155], [5.515584, 3.178427, 5.86358], [0.049853, 3.253574, 13.719162], [0.108122, 3.328721, 21.574744], [1.244209, 1.886328, 23.04837], [1.244209, 1.886328, 31.026195], [1.244209, 1.886328, 39.00402], [4.006209, 1.28898, 24.146244], [4.006209, 1.28898, 32.124069], [4.006209, 1.28898, 40.101894], [3.845969, 1.082326, 0.548937], [1.838271, 4.648328, 23.04837], [1.838271, 4.648328, 31.026195], [1.838271, 4.648328, 39.00402], [4.600271, 4.05098, 24.146244], [4.600271, 4.05098, 32.124069], [4.600271, 4.05098, 40.101894], [4.440031, 3.844326, 0.548937], [0.870143, 0.505974, 25.591763], [0.870143, 0.505974, 33.569588], [0.870143, 0.505974, 41.547413], [2.212337, 3.267974, 25.591763], [2.212337, 3.267974, 33.569588], [2.212337, 3.267974, 41.547413], [1.244209, 1.886328, 28.135156], [1.244209, 1.886328, 36.112981], [1.244209, 1.886328, 44.090806], [4.006209, 1.28898, 27.037283], [4.006209, 1.28898, 35.015108], [4.006209, 1.28898, 42.992933], [1.838271, 4.648328, 28.135156], [1.838271, 4.648328, 36.112981], [1.838271, 4.648328, 44.090806], [4.600271, 4.05098, 27.037283], [4.600271, 4.05098, 35.015108], [4.600271, 4.05098, 42.992933], [4.974337, 5.431334, 21.602851], [4.974337, 5.431334, 29.580676], [4.974337, 5.431334, 37.558501], [4.974337, 5.431334, 45.536326], [3.632143, 2.669334, 29.580676], [3.632143, 2.669334, 37.558501], [3.632143, 2.669334, 45.536326], [0.16024, 0.206654, 23.597307], [0.16024, 0.206654, 31.575132], [0.16024, 0.206654, 39.552957], [2.92224, 2.968654, 23.597307], [2.92224, 2.968654, 31.575132], [2.92224, 2.968654, 39.552957], [2.762, 2.762, -0.0], [0.16024, 0.206654, 27.58622], [0.16024, 0.206654, 35.564045], [0.16024, 0.206654, 43.54187], [2.92224, 2.968654, 27.58622], [2.92224, 2.968654, 35.564045], [2.92224, 2.968654, 43.54187], [3.025249, 5.422288, 25.591763], [3.025249, 5.422288, 33.569588], [3.025249, 5.422288, 41.547413], [5.581231, 2.660288, 25.591763], [5.581231, 2.660288, 33.569588], [5.581231, 2.660288, 41.547413], [2.819231, 0.51502, 21.602851], [2.819231, 0.51502, 29.580676], [2.819231, 0.51502, 37.558501], [2.819231, 0.51502, 45.536326], [0.263249, 3.27702, 29.580676], [0.263249, 3.27702, 37.558501], [0.263249, 3.27702, 45.536326]]}, "structure_after_relaxing_A": {"symbols": ["O", "O", "O", "O", "O", "O", "O", "O", "O", "O", "O", "O", "O", "O", "O", "O", "O", "O", "O", "O", "O", "O", "O", "O", "O", "O", "O", "O", "O", "O", "O", "O", "O", "Al", "Al", "Al", "Al", "Al", "Al", "Al", "Al", "Y", "Y", "Y", "Bi", "Bi", "Bi", "Bi", "Bi", "Bi", "Bi", "Bi", "Bi", "Bi", "Bi", "O", "O", "O", "O", "O", "O", "O", "O", "O", "O", "O", "O", "O", "O", "O", "O", "O", "O", "O", "O", "O", "O", "O", "O", "O", "O", "O", "O", "O", "O", "O", "O", "O", "O", "O", "O", "O", "O", "O", "Sc", "Sc", "Sc", "Sc", "Sc", "Sc", "Sc", "Sc", "Sc", "Sc", "Sc", "Sc", "Sc", "Y", "Y", "Y", "Y", "Y", "Y", "Y", "Y", "Y", "Y", "Y", "Y", "Y"], "cell": [[5.524, 0.0, 0.0], [0.0, 5.524, 0.0], [0.16024, 0.206654, 47.530782]], "positions": [[1.263222, 1.78266, 46.918577], [1.325738, 1.527639, 7.498863], [1.434216, 1.556804, 15.336042], [4.036434, 1.289805, 8.175361], [4.178297, 1.37977, 16.013912], [1.774067, 4.654244, 46.929788], [1.604104, 4.384489, 7.535803], [1.700621, 4.43494, 15.427451], [4.3148, 4.146655, 8.212301], [4.482787, 4.133074, 16.038549], [0.640579, 0.222934, 1.679133], [0.508927, 0.235914, 9.741905], [0.580906, 0.351769, 17.622048], [2.254042, 2.766173, 1.803068], [2.367942, 2.856788, 9.632222], [2.492098, 2.709805, 17.463528], [0.942582, 1.620657, 4.207252], [0.971816, 1.734575, 11.964423], [1.111124, 1.818376, 20.028501], [4.036463, 0.992672, 3.444698], [4.067356, 1.076436, 11.332842], [4.11491, 1.270086, 19.192525], [1.563442, 4.580227, 4.403854], [1.631451, 4.673005, 12.233903], [1.709702, 4.871137, 20.099205], [4.677301, 3.954597, 3.778985], [4.72699, 4.014866, 11.602323], [4.804508, 4.127153, 19.296828], [5.133128, 5.463134, 5.986544], [5.18988, 5.513527, 13.824841], [3.274086, 2.790817, 6.080966], [3.330864, 2.892653, 13.934524], [3.500599, 2.729775, 21.672512], [0.053177, -0.009461, -0.183339], [0.058269, 0.075147, 7.855582], [0.126723, 0.156184, 15.733848], [2.820269, 2.837147, 7.855582], [2.898165, 2.952074, 15.691411], [-0.007668, 0.046137, 4.110812], [0.087403, 0.11272, 11.783373], [0.102603, 0.244104, 19.67262], [2.8041, 2.802044, 3.929142], [2.849403, 2.87472, 11.783373], [2.882926, 3.143404, 19.594806], [2.896391, 5.409662, 1.791193], [2.971773, 5.494014, 9.639591], [2.890001, 5.884957, 17.554582], [0.074174, 2.399096, 1.889507], [0.124954, 2.495867, 9.847584], [0.042488, 2.751309, 17.58527], [2.647361, 0.18793, 6.076024], [2.727034, 0.255427, 13.927155], [5.531774, 3.122421, 5.862882], [0.049853, 3.253574, 13.719162], [0.141551, 3.230044, 21.549709], [1.250817, 1.890034, 23.077649], [1.244209, 1.886328, 31.026195], [1.252219, 1.890275, 38.996766], [4.022783, 1.346216, 24.17099], [4.006209, 1.28898, 32.124069], [4.017601, 1.299544, 40.09529], [3.946832, 1.017135, 0.244194], [1.941744, 4.777809, 23.206464], [1.838271, 4.648328, 31.026195], [1.841687, 4.651464, 38.99584], [4.572682, 4.094896, 24.196816], [4.600271, 4.05098, 32.124069], [4.60862, 4.058647, 40.094332], [4.569066, 3.910463, 0.218718], [0.839081, 0.527415, 25.611704], [0.870143, 0.505974, 33.569588], [0.888015, 0.519609, 41.526765], [2.175568, 3.281217, 25.631863], [2.212337, 3.267974, 33.569588], [2.222369, 3.281803, 41.517581], [1.22024, 1.897467, 28.14574], [1.244209, 1.886328, 36.112981], [1.249208, 1.927505, 44.035882], [3.979658, 1.304966, 27.050889], [4.006209, 1.28898, 35.015108], [4.020829, 1.294593, 42.982361], [1.809041, 4.657776, 28.155016], [1.838271, 4.648328, 36.112981], [1.888471, 4.685146, 44.040183], [4.571513, 4.065849, 27.06279], [4.600271, 4.05098, 35.015108], [4.625229, 4.069024, 42.986889], [4.973996, 5.627863, 21.545845], [4.959343, 5.439352, 29.593056], [4.974337, 5.431334, 37.558501], [5.082438, 5.507794, 45.536269], [3.6217, 2.675791, 29.589228], [3.632143, 2.669334, 37.558501], [3.630969, 2.701289, 45.444425], [0.144291, 0.206572, 23.614001], [0.16024, 0.206654, 31.575132], [0.167614, 0.21318, 39.54388], [2.874746, 3.006757, 23.69001], [2.92224, 2.968654, 31.575132], [2.931633, 2.976005, 39.538016], [2.837253, 2.827788, -0.173463], [0.134842, 0.216255, 27.601761], [0.16024, 0.206654, 35.564045], [0.196799, 0.226721, 43.518366], [2.899152, 2.987053, 27.610792], [2.92224, 2.968654, 35.564045], [2.923737, 2.981962, 43.479727], [2.990697, 5.454141, 25.584128], [3.025249, 5.422288, 33.569588], [3.04048, 5.434223, 41.535573], [5.53961, 2.66585, 25.62991], [5.581231, 2.660288, 33.569588], [5.595186, 2.669892, 41.537261], [2.774948, 0.564711, 21.657203], [2.806604, 0.522798, 29.585016], [2.819231, 0.51502, 37.558501], [2.870786, 0.527782, 45.490921], [0.250982, 3.285136, 29.593605], [0.263249, 3.27702, 37.558501], [0.269062, 3.293877, 45.524502]]}}, "run_times": ["r²SCAN relaxation of a strained layer in the DFT code, 4 runs (20 atoms): 78 to 128 s each on 16 vCPUs (Intel Xeon).", "r²SCAN bands and permittivity of a strained layer in the DFT code, 2 runs (20 atoms): 51 to 109 s each on 16 vCPUs (AMD EPYC, Intel Xeon).", "r²SCAN, HSE06, dielectric-dependent hybrid and spin–orbit levels of a strained layer in the DFT code, 2 runs (20 atoms): 94 to 226 s each on 16 vCPUs (AMD EPYC).", "r²SCAN relaxation of the superlattice (120 atoms): 205 s on 16 vCPUs (AMD EPYC)."]}